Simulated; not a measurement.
{"title": "the first reaction of F₂ near the Si–Si back bond of (*Si)₂SiBr₂, on Si(100)-(2×1), with one Br on each dimer atom (after 1 Br₂)", "sort": "an etchant's first reaction at a bond", "process": "chemical etching, by neutral molecules or atoms in a vacuum, with no ions, light or solvent", "equation": "the surface + F₂(g) → F (on a further Br82) + F (on its neighbour Br81), with the surface's Si49–Br81 parted", "notation": "A star marks an atom that is bound to the rest of the solid, a dot a dangling bond, and (g) one molecule or atom in the gas.", "surface": "Si(100)-(2×1), with one Br on each dimer atom. The surface had already been through (*Si)₂(*SiBr)SiBr + Br₂(g) → (*Si)₂SiBr₂ + *SiBr₂. Each earlier step gave the lowest such product that a search found, whatever its barrier. Br82 also leans on Si49, at 2.5 Å, which the site's formula leaves out.", "molecules": ["F₂, fluorine"], "method": {"slab": "The slab was cut from the bulk crystal, with 7 atomic layers and an H-capped back. The lowest 2 layers and their H are held. For this record DFT relaxed all but the 32 held atoms of the slab's 82 (Si₅₆H₁₆Br₁₀), in a periodic cell of 10.87 by 10.87 Å at 90° (1.18 nm²) that is 27.5 Å high. The cell's sides and the held atoms' places were set beforehand, with our DFT code, another plane-wave PAW code.", "dft": "Plane-wave PAW DFT in VASP 6.6.1, with a cutoff of 500 eV, a 2×2 mesh of k-points shifted from Γ by 0.5 and 0.5 of a step, Gaussian smearing of 0.01 eV and a dipole correction. Each gas is one molecule in a box, at the same cutoff. The PAW datasets are VASP's Br_GW, F_GW_new, H_GW and Si, whose projectors are applied in real space on slabs. Structures were converged on r²SCAN+rVV10's own forces, to 0.03 eV/Å unless a doubt says otherwise, by our optimiser, in which a learned potential only chooses the next point. Each energy is then a single point from a fresh start, with its total moment held at a whole number. Where a closed shell on a slab had orbitals that polarise easily, or a narrow gap, a start with opposed moments was tried too, and a triplet if that won, if the gap was narrow or, in r²SCAN+rVV10, if one atom had filled and empty levels close together. A molecule with a small gap was tried at other total moments. Other methods began from r²SCAN+rVV10's moments, and on a slab kept an open shell's total. The lowest state is given, and that search can miss a lower one. The values in HSE06-D3(BJ), rev-vdW-DF2 and RPBE are such single points on r²SCAN+rVV10's structures, and not those methods' own minima or saddles. RPBE has no dispersion term, so can put a state that dispersion binds, as it does a large adsorbed molecule, far too high. Short launches in RPBE start each run, seed its spins, and print the charges of r²SCAN+rVV10's orbitals, which they then hold still. Their energies and forces, of which VASP can warn, aren't used. HSE06's exact exchange is on VASP's coarser grid (PRECFOCK = Fast), which by an estimate puts about 1% of such cases off by 0.02 to 0.05 eV, or over 10% of a small value.", "search": "Paths were searched with the potential PET-MAD (PET-MAD-S 1.6, learned from r²SCAN without spin), with D3(BJ) added. From 5 choices of reacting atoms it relaxed 153 poses with the bonds half made, tried to climb from 31 of them to saddles, and drove the bonds from 10 other starts, and found 12 paths, repeats included. The choices were of these sorts: end on; side on. 3 of the lowest paths were then tried in DFT. The record gives one that runs downhill from the gas if there is one, and otherwise the lowest, preferring those without side reactions. A lower path, or another reaction altogether, may exist. Any barrier between the gas and the path's start wasn't searched for in DFT. Beside those counts, a second search from 40 new starts, with another learned potential, offered DFT no further path. Paths that begin after some other reaction were refused.", "clusters": "A value “on a cluster” is the slab's in HSE06-D3(BJ), plus the named method's less HSE06-D3(BJ)'s on H16Br4F2Si10, which is cut from each structure around the reacting atoms, with H on its 16 cut bonds. A gas is its own cluster. Those runs are PySCF's, all-electron and scalar-relativistic (X2C), with density fitting and no counterpoise correction. The functionals are in x2c-TZVPPall with added diffuse functions, and the VV10 and rVV10 terms are evaluated on densities that were converged without them. Whatever the cluster leaves out, such as most of a molecule's binding by dispersion, stays the hybrid's. As a test of the cut, the change from r²SCAN+rVV10 to HSE06-D3(BJ) in the reaction energy differs by 0.13 eV between cluster and slab, or 7% of that value. In six steps of deposition, ωB97M-V's values on a cluster lay a mean 0.07 eV (6%) from its values on the whole slab in our DFT code, mostly binding more, and 0.19 eV (25%) for one adsorption.", "zero_point_terms": "They are harmonic, from the vibrations of 11 atoms at and around the reacting bonds, with all the others held. DFT's are from central differences of 0.03 Å, which soften the turning of an X–H, so that a free H₂'s or HF's reads up to about 200i cm⁻¹. "}, "known_errors": ["Where 17 saddles from the same search were set against experiments, mostly for small molecules on silicon and metals, r²SCAN+rVV10's energy from the gas was off by 0.38 eV on average (70% of their mean size), and too low in 16. Against seven measured activation energies of eliminations from silanes, halodisilanes and germanes in the gas, r²SCAN+rVV10 with zero-point terms was off by 0.18 eV on average (8%), and missed our mark on the changes between like reactions (0.28 eV off, or about 100% of their mean size). On those molecules ωB97M-V (7%) and CCSD(T) (5%) met our marks. The highest step of one atom's removal didn't predict the measured activation energies of eight whole etches of Si and SiO₂, and missed our mark. Three of those, all by halogens or their atoms, had a stage for which no path to a stable product was found, and the other five were off by 0.8 eV on average (about 80%). These checks, and any counts of repeated searches, are from calculations in our DFT code, another code. The quickest 26 of 28 steps that were searched afresh in both codes had the same sort of outcome, though in one a search found only a part of the path. Their r²SCAN+rVV10 barriers and other energies differed by a mean 0.018 eV (under 2%), and by at most 0.05 eV but for two reaction energies (0.13 and 0.28 eV), whose searches probably found different products. The other 2 weren't compared.", "In a random 44 steps with a whole barrier, a harder search from another seed moved that by a mean 0.04 eV (3%), and lowered no highest saddle by over 0.05 eV, but in two it found only a barrier 0.3 or 0.5 eV (5 or 48%) higher. Of eight with a partial or stray path, it lowered one by 1.05 eV (75% of those barriers' mean). Of 11 with no barrier, it gave a saddle in one. ", "Energies are electronic ones, extrapolated to no smearing, with no zero-point, thermal or entropy terms and no spin–orbit coupling. They hold for this slab and coverage, and the slab's size wasn't varied for this case.", "A surface that earlier steps prepared may not be in its lowest form. ", "Only this bond was searched, so the etchant may react more easily at another. "], "doubts": ["Some of these results are doubtful; see the notes after them."], "reacting_bonds": {"mechanism_searched": "A search for the cleavage of just this bond found no path from the whole etchant and surface. So this one asked only for one F–F bond's parting beside it, and the equation tells what followed.", "how_the_search_began": "side on", "bonds_to_break": ["F83–F84"], "pairs_that_the_search_drew_together": ["Si49–F83", "Si48–F84"], "bonds_free_to_break_or_stay": ["Si49–Si48"]}, "outcome": "No barrier was found along this path. DFT followed it downhill to the reacted state. It starts 0.13 eV below the reactants apart, with the gas's nearest atom 3.3 Å from one of the surface's. The gas can also stay whole, as the adsorbed complex, and the barrier from that is unknown.", "values": [{"quantity": "barrier from the path's start to its end", "definition": "No saddle was found, in r²SCAN+rVV10. The other methods didn't test that.", "eV": {"r²SCAN+rVV10": 0.0}}, {"quantity": "adsorption energy"}, {"quantity": "reaction energy", "definition": "The energy of the path's end less that of the reactants apart. It's negative where the step releases energy. The product is the minimum in which this path ends, and may not be the lowest.", "eV": {"r²SCAN+rVV10": -1.98, "HSE06-D3(BJ)": -1.7, "rev-vdW-DF2": -2.1, "RPBE": -2.11, "ωB97M-V on a cluster": -1.5}, "agreement": "The slab's 3 methods with dispersion agree on the sign, and span 0.40 eV, or 20% of r²SCAN+rVV10's value. RPBE, without dispersion, has the same sign as r²SCAN+rVV10.", "zero_point_term_to_add_eV": {"r²SCAN+rVV10": 0.03}}], "states": {"about": "All of these are r²SCAN+rVV10's, unless a key names another method. An atom's number is its place in the cell, and a bonded neighbour is any atom within about 1.3 times the sum of the covalent radii, which at a saddle can be a mere contact. Energies count from the surface before the step, with any arriving gas far away. A slab's gap and edges are those of the whole thin slab at its k-points, surface states and underside included, so they aren't the material's own. Those points omit Γ, so they can overstate even the slab's gap, and serve only to compare states. Where a molecule has no bound empty level, its LUMO is a state of its box. The dipole is the whole cell's, and is positive where its positive end is on top. Bader's charges are left out where their basins were doubtful, and on a slab with covalent bonds between like atoms, where their signs can mislead. Hirshfeld's are on another scale, and are usually several times smaller. ", "in_order": [{"state": "the surface before the step", "is": "a minimum", "lengths_Å": {"Si49–Si48": 2.4}, "bonded_neighbours_Å": {"Si48": "Si36 2.35, Si56 2.37, Si33 2.39, Si49 2.40", "Si49": "Br81 2.32, Br73 2.36, Br82 2.54, Si48 2.40, Si41 2.44"}, "hirshfeld_charges_e": {"Si48": -0.03, "Si49": 0.15}, "gap_eV": {"r²SCAN+rVV10": 1.41, "HSE06-D3(BJ)": 1.85}, "band_edges_from_the_vacuum_eV": {"r²SCAN+rVV10": {"highest_filled": -5.82, "lowest_empty": -4.41}, "HSE06-D3(BJ)": {"highest_filled": -6.13, "lowest_empty": -4.28}}, "dipole_e_Å": -0.46}, {"state": "the arriving gas", "is": "a molecule of F₂", "lengths_Å": {"F83–F84": 1.4}, "bonded_neighbours_Å": {"F83": "F84 1.40", "F84": "F83 1.40"}, "hirshfeld_charges_e": {"F83": 0.0, "F84": 0.0}, "homo_lumo_gap_eV": {"r²SCAN+rVV10": 4.66, "HSE06-D3(BJ)": 7.13}}, {"state": "the adsorbed complex", "is": "a minimum off the path, the lowest that was found with the gas whole, which may lie at another site", "energy_eV": -0.21, "lengths_Å": {"F83–F84": 1.53, "F83–Br81": 2.4, "F83–Br78": 3.08}, "bonded_neighbours_Å": {"Br78": "Si54 2.22", "Br81": "Si49 2.40", "F83": "F84 1.53", "F84": "F83 1.53"}, "hirshfeld_charges_e": {"Br78": -0.04, "Br81": -0.07, "F83": -0.07, "F84": -0.11}, "gap_eV": {"r²SCAN+rVV10": 0.82, "HSE06-D3(BJ)": 1.48}, "dipole_e_Å": -0.84}, {"state": "the path's start", "is": "no minimum, but the point from which DFT's free relaxation began, as the potential's search placed it", "energy_eV": -0.13, "lengths_Å": {"F83–F84": 1.41, "Si49–F83": 4.49, "Si48–F84": 6.48, "Si49–Si48": 2.4}}, {"state": "the path's end", "is": "a minimum", "energy_eV": -1.98, "lengths_Å": {"F83–F84": 4.58, "Si49–F83": 4.82, "Si48–F84": 5.95, "Si49–Si48": 2.3}, "bonded_neighbours_Å": {"Si48": "Si49 2.30, Si36 2.32, Si33 2.36, Si56 2.37", "Si49": "Br73 2.22, Br82 2.39, Si48 2.30, Si41 2.35", "F83": "Br81 1.81", "F84": "Br82 2.09"}, "hirshfeld_charges_e": {"Si48": -0.03, "Si49": 0.09, "F83": -0.19, "F84": -0.41}, "gap_eV": {"r²SCAN+rVV10": 1.53, "HSE06-D3(BJ)": 1.98}, "dipole_e_Å": -1.2, "other_bonds_since_the_reactants": "Br81–F83 and Br82–F84 formed, and Si49–Br81 parted"}]}, "structures": {"about": "Positions in Å of the reacting groups and the atoms that hold them, with the vacuum along +z. The minima and saddles are r²SCAN+rVV10's. The slab is periodic in its plane, so two bonded atoms may be printed a cell apart.", "the path's start": "Si33 0.01 5.39 12.50; Si36 2.73 2.75 12.22; Si41 4.02 6.77 13.89; Si48 1.46 3.98 13.78; Si49 2.51 5.48 15.33; Si56 0.59 2.11 14.96; Br73 0.28 5.49 16.08; Br81 3.10 6.49 17.35; Br82 3.93 3.64 16.36; F83 2.79 3.82 19.49; F84 2.89 2.48 19.93", "the path's end": "Si33 -0.02 5.42 12.47; Si36 2.72 2.70 12.15; Si41 4.08 6.77 13.76; Si48 1.39 3.91 13.61; Si49 2.81 5.17 14.92; Si56 0.51 2.16 14.94; Br73 1.19 5.78 16.30; Br81 3.51 7.07 18.57; Br82 4.14 4.06 16.56; F83 2.14 6.38 19.53; F84 5.13 3.18 18.18"}, "notes_on_the_results": {"doubts": ["The layer is crowded, with a Br of the reacting atom 3.16 Å from another atom's, and the energies include that strain or its relief.", "By the path's end, Si49–Br81 parted too. The search didn't ask for that, and the energies include it.", "Before the step Br82 bridges the reacting atom and another, which the site's formula doesn't show."]}, "run_times": ["search for the lowest product with the learned potential PET-MAD and D3(BJ), 2 runs (82 to 84 atoms): 179 to 259 s each on 16 vCPUs (AMD EPYC).", "relaxations with the learned potential PET-MAD and D3(BJ) (82 atoms): 202 s on 8 vCPUs (AMD EPYC).", "search for the step's paths with the learned potential PET-MAD and D3(BJ), 2 runs (84 atoms): 3,341 to 4,158 s each on 16 vCPUs (AMD EPYC).", "starts for a second search with the learned potential PET-MAD and D3(BJ), 2 runs (84 atoms): 161 to 182 s each on 8 vCPUs (AMD EPYC, Intel Xeon).", "searches for saddles and their ends with a learned potential, and not DFT, 2 runs (84 atoms): 47 to 152 s each on one shared H100.", "single points of a molecule or a capped cluster in HSE06-D3(BJ), ωB97M-V, r²SCAN+rVV10, in a triple-zeta basis, in PySCF, 3 runs (30 to 32 atoms): 264 to 570 s each on 32 vCPUs (AMD EPYC, Intel Xeon).", "single points of a molecule or a capped cluster in HSE06-D3(BJ), ωB97M-V, r²SCAN+rVV10, in a triple-zeta basis, in PySCF (2 atoms): 13 s on 8 vCPUs (AMD EPYC).", "search for open lines to the bond with the learned potential PET-MAD and D3(BJ) (84 atoms): 567 s on 16 vCPUs (AMD EPYC).", "search for an intact product with the learned potential PET-MAD and D3(BJ) (84 atoms): 276 s on 16 vCPUs (Intel Xeon)."]}